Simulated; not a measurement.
{"formula": "AgScP2Se6", "space_group": "P-31c", "property": "one free layer's structure and bands, and the energy to peel it off the crystal", "method": {"name": "r²SCAN+rVV10, with HSE06 for the gap that is marked so", "program": "dft", "known_error": "In our tests its exfoliation energies lay within the wide scatter of measurements for three crystals and 35% under the one measurement for a fourth, the gaps of 11 monolayers were on average a fifth narrower than tunnelling spectra give on a substrate (which itself narrows them), and the ionisation energies of three dichalcogenides were within 0.15 eV of the usual values on a substrate, so that with the narrow gaps their affinities came out 0.4 to 0.6 eV too large, while wide-gap BN's ionisation energy was 1.5 eV too small. Those tests were all without HSE06."}, "notes": ["The layer's values leave out spin–orbit coupling.", "The shortest contact between the crystal's layers is Se–Se.", "The layer was relaxed with about 14 Å of vacuum between its images, keeping its symmetry, and wasn't tested for distortions or unstable vibrations. Its cell is converged to about 0.3% by its stress, with any steps made between relaxations in fixed cells.", "The space group and the ground state are the bulk crystal's, as are the sizes of the errors in the later notes, though their warnings about the method hold for the layer too.", "The remaining notes are on the crystal's structure and ground state.", "r²SCAN+rVV10 puts Cu's and Ag's filled d levels too high, so such a compound's gap is typically 0.6 to 1.1 eV too narrow, and can close."], "caution": "Some of these results are doubtful; see the notes after them.", "values": {"exfoliation_energy_meV_per_Å2": 16.7, "exfoliation_energy_meV_per_atom": 60, "layer_band_gap_eV": 1.91, "layer_gap_is_direct": null, "layer_least_direct_gap_eV": 1.96, "layer_least_direct_gap_at": "K", "layer_band_gap_hse06_eV": 2.57, "layer_ionisation_energy_eV": 5.94, "layer_electron_affinity_eV": 4.03, "layer_magnetic_order": "none", "layer_thickness_between_outermost_nuclei_Å": 3.51, "layer_strain_when_freed_percent": 0.0, "layer_spacing_in_the_crystal_Å": 6.71, "shortest_contact_between_layers_Å": 3.82}, "structure": {"free_layer": {"layer_group_in_its_standard_setting": "p312", "cell": {"a": 6.465, "b": 6.465, "gamma": 120.0}, "columns": ["element", "x", "y", "height_Å"], "atoms": [["Ag", 0.6667, 0.3333, 0.0], ["Sc", 0.0, 0.0, 0.0], ["P", 0.3333, 0.6667, -1.117], ["P", 0.3333, 0.6667, 1.117], ["Se", 0.0221, 0.6914, -1.754], ["Se", 0.3086, 0.3307, -1.754], ["Se", 0.6693, 0.9779, -1.754], ["Se", 0.0221, 0.3307, 1.754], ["Se", 0.3086, 0.9779, 1.754], ["Se", 0.6693, 0.6914, 1.754]], "relaxed_in": "r²SCAN+rVV10"}, "bulk_crystal": {"cell": {"a": 6.465, "c": 13.42}, "sites": [["Ag", "2c", "1/3", "2/3", 0.25], ["Sc", "2a", 0, 0, 0.25], ["P", "4f", "1/3", "2/3", 0.6668], ["Se", "12i", 0.0212, 0.3308, 0.6194]], "relaxed_in": "r²SCAN+rVV10", "starting_structure": "a calculated one from the Materials Project"}}, "ground_state": {"method": "r²SCAN+rVV10", "program": "dft", "energy_above_hull_meV_per_atom": 0, "magnetic_order": "none"}, "notes_on_the_results": {"notes": ["The layer's gap comes out indirect, with its valence top at M and its conduction bottom at K, but by under 0.1 eV, too little for the method to settle.", "In HSE06, by the DFT code, at the same positions and without spin–orbit coupling, the layer's gap is 2.57 eV, direct or nearly so. The crystal's gap in HSE06 is 2.39 eV."]}, "run_times": {"this_property": ["r²SCAN+rVV10 single point, 8 runs: from 11 s (10 atoms, 16 k-points, cell with vacuum) to 25 s (20 atoms, 32 k-points) on 4 vCPUs (AMD EPYC), summing to 2.3 min.", "r²SCAN+rVV10 single point, 3 runs (20 atoms, 32 k-points): 8 to 16 s each on 16 vCPUs (AMD EPYC), summing to 36 s.", "r²SCAN+rVV10 relaxation in a fixed cell, 2 runs (10 atoms, 16 k-points, cell with vacuum): 14 s (5 steps) and 17 s (4 steps) on 4 vCPUs (AMD EPYC).", "r²SCAN+rVV10 single point with band energies (10 atoms, 16 k-points, bands at 18 k-points, cell with vacuum): 28 s on 4 vCPUs (AMD EPYC).", "r²SCAN+rVV10 single point with band energies (10 atoms, 16 k-points, bands at 40 k-points, cell with vacuum): 20 s on 16 vCPUs (AMD EPYC).", "HSE06 single point with band energies (10 atoms, 32 k-points, bands at 3 k-points, cell with vacuum): 53 s on 32 vCPUs (AMD EPYC).", "HSE06 single point with band energies (20 atoms, 32 k-points, bands at 3 k-points): 70 s on 16 vCPUs (AMD EPYC).", "Together these used 75 vCPU-minutes."]}}